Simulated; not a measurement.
{"formula": "CaSb2Te4", "space_group": "R-3m", "property": "relaxed structure and formation energy", "method": {"name": "r²SCAN+rVV10", "program": "dft", "known_error": "On layered crystals in our tests, it missed measured formation enthalpies by 0.08 eV per atom and volumes by 1.9% on average. Its competing phases and elements may have used any of our builds. Put on one zero, their energies agreed within 0.13 meV per atom in nine of ten, but about one magnetic run in fifty ended in another state."}, "notes": ["A learned potential took the relaxation's first steps, and DFT finished it. No distortion of lower symmetry was looked for, except any that an order of spins or orbitals brings, so the crystal may be unstable against one.", "The values with spin–orbit coupling rest on a further run, with no atom moved. All the others leave it out.", "The hull is built from a list of measured and predicted phases of these elements, in the same method. Most of those were relaxed by a learned potential and then loosely by DFT, which in a few left the potential's cell as it was.", "A label such as Te1 counts that element's sites, in the structure's order.", "The formation energy is relative to fcc Ca, rhombohedral Sb and trigonal Te.", "Our list of phases has no other structure of this formula, so none was compared.", "Its two gaps alone don't show whether spin–orbit coupling has inverted the bands.", "Without spin–orbit coupling, a narrow gap in r²SCAN+rVV10 of a compound of Sb, Te, Hg or Tl can be too wide as well as too narrow.", "With spin–orbit coupling a gap in r²SCAN+rVV10 is usually too narrow, unless the bands are inverted, so it needn't be nearer the real one than the gap without."], "caution": "Some of these results are doubtful; see the notes after them.", "values": {"formation_energy_eV_per_atom": -0.603, "energy_above_hull_meV_per_atom": 39, "cohesive_energy_eV_per_atom": 3.15, "band_gap_eV": 0.67, "gap_is_direct": true, "least_direct_gap_eV": 0.67, "density_g_per_cm3": 5.72, "volume_Å3_per_atom": 32.92, "magnetic_order": "none", "formation_energy_with_spin_orbit_eV_per_atom": -0.593, "band_gap_with_spin_orbit_eV": 0.34, "least_direct_gap_with_spin_orbit_eV": 0.34, "dimensions_of_bonding": 2, "is_polar": false, "nearest_neighbours_Å": {"Sb–Te": 3.0, "Ca–Te": 3.15}, "neighbours": {"Ca": "6 Te at 3.15 Å [CaTe₆ octahedron]", "Sb": "6 Te (3 at 3.00 and 3 at 3.21 Å) [SbTe₆ octahedron, angles 85 to 93°]", "Te1": "3 Sb at 3.00 Å", "Te2": "3 Ca at 3.15 Å and 3 Sb at 3.21 Å"}, "lowest_mixture_of_other_formulas": [{"formula": "Sb2Te3", "space_group": "R-3m", "share_of_atoms": 0.714, "formation_energy_eV_per_atom": -0.128, "structure_is_from": "the Materials Project"}, {"formula": "CaTe", "space_group": "Fm-3m", "share_of_atoms": 0.286, "formation_energy_eV_per_atom": -1.927, "structure_is_from": "the Materials Project"}], "energy_above_that_mixture_meV_per_atom": 39}, "structure": {"cell": {"a": 4.341, "c": 42.361}, "sites": [["Ca", "3a", 0, 0, 0], ["Sb", "6c", 0, 0, 0.4254], ["Te", "6c", 0, 0, 0.1309], ["Te", "6c", 0, 0, 0.2885]], "relaxed_in": "r²SCAN+rVV10", "before_relaxation": {"source": "a calculated one, made by putting other elements into a structure from the Materials Project or the Crystallography Open Database and relaxing it with the learned potential PET-OMat", "space_group": "R-3m", "cell": {"a": 4.402, "c": 42.903}, "sites": [["Ca", "3a", 0, 0, 0], ["Sb", "6c", 0, 0, 0.4244], ["Te", "6c", 0, 0, 0.1289], ["Te", "6c", 0, 0, 0.2888]]}}, "notes_on_the_results": {"notes": ["With a gap as narrow as this crystal's, r²SCAN+rVV10 can put the wrong valley lowest, as it does in Ge.", "Through its 6 Te, Ca shares edges with 6 Ca and 6 Sb, and corners with 6 Sb. Through its 6 Te, Sb shares edges with 3 Ca and 6 Sb, and corners with 3 Ca.", "The strongest bonds, judged by their lengths, form layers, and the shortest contact between those is Te–Te at 3.93 Å.", "No moments survive from a start with parallel spins.", "The band gap is direct, at Γ."]}, "run_times": {"relaxation_and_ground_state": ["The learned potential PET-MAD, first guess at the structure, which DFT may not use (7 atoms): 13 s on 4 vCPUs (AMD EPYC).", "r²SCAN+rVV10 single point, 2 runs (7 atoms): 6 s (49 k-points, spin-polarised) and 6 s (64 k-points) on 4 vCPUs (Intel Xeon).", "r²SCAN+rVV10 relaxation, 2 runs (7 atoms): 26 s (100 k-points, 7 steps) and 49 s (196 k-points, 6 steps) on 4 vCPUs.", "r²SCAN+rVV10 single point with band energies, 2 runs (7 atoms, 98 k-points): 5 s (bands at 3 k-points) and 13 s (bands at 88 k-points) on 4 vCPUs (Intel Xeon 6975P-C).", "r²SCAN+rVV10+SOC single point with band energies, 2 runs (7 atoms, 64 k-points): 32 s (bands at 7 k-points) and 44 s (with a search for the band edges over many further k-points) on 4 vCPUs (AMD EPYC 7R43).", "Together these used 13 vCPU-minutes."]}}